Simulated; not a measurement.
{"formula": "In7GaP8", "space_group": "F-43m", "property": "core-level shift in X-ray photoemission", "of": {"line": "Ga 2p", "reference": "gallium, in space group 64"}, "method": {"name": "r²SCAN without spin–orbit coupling, with a core electron taken out of one atom in a supercell of 64 atoms, and the valence electrons relaxed (ΔSCF). Our own script subtracts the reference crystal's result", "program": "VASP 6.6.1, with our DFT code and pydefect 0.10.1 for a charged supercell's images", "known_error": "In our tests on 31 lines of mostly covalent crystals with a gap and no oxygen or halogen, it missed the measured shifts by 0.3 eV on average, usually too high, and by about 0.9 in diamond, AlN and ZnS, while in ionic oxides most shifts were about 1 eV too high."}, "notes": ["The hole leaves the supercell charged. The screening part includes a correction of +0.18 eV for its periodic images, with the electrons' permittivity of 9.7 that our DFT code gives in r²SCAN.", "Counted from the valence band's top, as the known error's measurements of such crystals are too, a shift tells as much of that top as of the atom's charge. Counted from the Fermi level, as most spectra are, the line would lie higher by up to that top's real distance from the conduction band. The top is r²SCAN's, whose error differs between kinds of state, so a small shift between two crystals with unlike tops may be the functional's.", "A positive shift is a higher binding energy than the reference's. The initial-state part is from the level's depth in the ground state, and the screening part is positive where the hole is screened less well than in the reference. Satellites, vibrations and surfaces are left out.", "The level's depth is from the crystal's own cell, and the screening part from two runs of the supercell with the same settings, with the hole and without. There the hole's atom is a species of its own, and the others may have softer PAW files.", "The reference was calculated at its measured structure."], "caution": "The crystal's structure or ground state is in some doubt; see the notes after the results.", "structure": {"cell": {"a": 11.661}, "sites": [["In", "4a", 0, 0, 0], ["In", "24g", 0.0004, 0.25, 0.25], ["Ga", "4b", 0.5, 0.5, 0.5], ["P", "16e", 0.3804, 0.3804, 0.3804], ["P", "16e", 0.875, 0.875, 0.875]], "relaxed_in": "r²SCAN+rVV10", "starting_structure": "an ordered model of a disordered alloy, made by putting other elements into a structure from the Materials Project or the Crystallography Open Database and relaxing it with the learned potential PET-OMat"}, "values": {"binding_energy_from_the_valence_band_top_eV": 1116.64, "binding_energy_shift_eV": 0.24, "initial_state_part_eV": -0.47, "screening_part_eV": 0.7, "counted_from": "the valence band's top", "reference_counted_from": "the Fermi level"}, "ground_state": {"method": "r²SCAN+rVV10", "program": "our DFT code", "energy_above_hull_meV_per_atom": 14, "magnetic_order": "none"}, "notes_on_the_results": {"notes": ["The remaining notes are on the crystal's structure and ground state.", "At its size, the gap in r²SCAN+rVV10 is typically 20 to 40% too narrow, by our tests, and can be under half the real one."]}, "run_times": {"this_property": ["Our DFT code, r²SCAN DFPT permittivity and Born charges with their ground state (16 atoms, 5×5×5 k-mesh, 7×7×7 k-mesh for the density and further k-points of its own for the field's response): 98 s on 16 vCPUs (AMD EPYC).", "pydefect, image-charge correction: 2 s on 4 vCPUs (AMD EPYC).", "Its runs, timed or not, include those on its reference."]}}